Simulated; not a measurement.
{"formula": "BaAuAlSn2", "space_group": "I4mm", "property": "Mössbauer parameters", "of": {"nucleus": "119Sn"}, "method": {"name": "r²SCAN", "program": "dft", "known_error": "In our tests its isomer shifts missed 27 measured ones by 0.12 mm/s on average, and its splittings were typically a quarter off, and too large for tin(II)."}, "notes": ["The parameters are for atoms at rest. Velocities are for the γ ray of 23.87 keV. The splitting has the sign of eQVzz, for the excited level's tabulated quadrupole moment Q of −132 mb (Stone, IAEA, INDC(NDS)-0833, 2021).", "The isomer shift is against CaSnO₃ or SnO₂, from the density at the nucleus by a straight line that is fitted to the measured shifts of 27 sites. How well it ranks similar crystals hasn't been tested.", "Spin–orbit coupling is left out, which can move the gradients at and beside Au and Sn. In our tests it moved some heavy elements' by next to nothing, and Bi's in Bi₂Se₃ by over half."], "structure": {"cell": {"a": 4.838, "c": 11.248}, "sites": [["Ba", "2a", 0, 0, 0], ["Au", "2a", 0, 0, 0.3876], ["Al", "2a", 0, 0, 0.6099], ["Sn", "4b", 0, 0.5, 0.2508]], "relaxed_in": "r²SCAN", "starting_structure": "a calculated one from the Open Quantum Materials Database"}, "values": {"sites": {"Sn": {"isomer_shift_mm_per_s": 2.25, "quadrupole_splitting_mm_per_s": 1.26, "Vzz_1e21_V_per_m2": -15.1, "asymmetry": 0.19, "Vzz_axis": "along c"}}}, "ground_state": {"method": "r²SCAN", "program": "dft", "energy_above_hull_meV_per_atom": 51, "magnetic_order": "none"}, "notes_on_the_results": {"notes": ["By Löwdin's projections, Sn's valence shell holds 1.46 s and 2.69 p electrons, of which the p orbital along the axis of Vzz holds 1.03 electrons, and the two across it 0.83 each on average. These counts move charge from anions to cations, so they compare only between sites with like neighbours, and to about 0.03 electron. In our tests an imbalance of under 0.2 electron followed the gradient poorly. In a few test crystals an s electron was worth about +3.6 mm/s of shift, and a p electron −0.4."]}, "run_times": {"this_property": ["r²SCAN single point with electric field gradients, 2 runs (5 atoms): 26 s (1,600 k-points) and 35 s (3,200 k-points) on 4 vCPUs (AMD EPYC).", "r²SCAN single point (5 atoms, 600 k-points): 16 s on 4 vCPUs (AMD EPYC).", "Together these used 5.1 vCPU-minutes."]}}